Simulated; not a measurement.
{"formula": "Ti2Nb2VB6", "space_group": "Cmmm", "property": "relaxed structure and formation energy", "method": {"name": "r²SCAN", "program": "dft", "known_error": "On alloys and other crystals with few anions or none in our tests, it missed measured formation enthalpies by 0.05 eV per atom and volumes by 1.5% on average. Its competing phases and elements may have used any of our builds. Put on one zero, their energies agreed within 0.13 meV per atom in nine of ten, but about one magnetic run in fifty ended in another state."}, "notes": ["A learned potential took the relaxation's first steps, and DFT finished it. No distortion of lower symmetry was looked for, except any that an order of spins or orbitals brings, so the crystal may be unstable against one.", "The hull is built from a list of measured and predicted phases of these elements, in the same method. Most of those were relaxed by a learned potential and then loosely by DFT, which in a few left the potential's cell as it was.", "In our tests the cohesive energies of 22 transition metals missed by 0.4 eV per atom on average, and a compound carries its elements' errors in proportion.", "The states at the Fermi level are averaged over about 0.1 eV.", "A label such as B1 counts that element's sites, in the structure's order.", "The formation energy is relative to ω-Ti (lower in r²SCAN than its usual form), bcc Nb, bcc V and α-rhombohedral B.", "Our list of phases has no other structure of this formula, so none was compared."], "values": {"formation_energy_eV_per_atom": -0.878, "energy_above_hull_meV_per_atom": 82, "cohesive_energy_eV_per_atom": 6.7, "band_gap_eV": 0.0, "states_at_fermi_level_per_eV_per_atom": 0.2, "unenhanced_sommerfeld_coefficient_mJ_per_K2_per_mol_of_atoms": 0.48, "density_g_per_cm3": 5.95, "volume_Å3_per_atom": 10.09, "magnetic_order": "none", "dimensions_of_bonding": 3, "is_polar": false, "nearest_neighbours_Å": {"B–B": 1.72, "Ti–B": 2.3, "Nb–B": 2.37, "V–B": 2.39}, "neighbours": {"Ti": "7 B (2 at 2.30, 4 at 2.34 and 1 at 2.62 Å), 4 Nb at 2.87 Å, 2 V at 2.92 Å and 4 Ti (2 at 3.07 and 2 at 3.23 Å)", "Nb": "7 B (4 at 2.37, 2 at 2.41 and 1 at 2.54 Å), 4 Ti at 2.87 Å and 6 Nb (2 at 3.01, 2 at 3.07 and 2 at 3.23 Å)", "V": "12 B at 2.39 Å, 4 Ti at 2.92 Å and 4 V (2 at 3.07 and 2 at 3.23 Å)", "B1": "2 B at 1.82 Å (115° apart), 6 Nb (4 at 2.37 and 2 at 2.41 Å) and 1 Ti at 2.62 Å", "B2": "2 B at 1.78 Å (119° apart), 4 Ti at 2.34 Å, 2 V at 2.39 Å and 1 Nb at 2.54 Å", "B3": "3 B (1 at 1.72 and 2 at 1.78 Å), 2 Ti at 2.30 Å and 4 V at 2.39 Å"}, "lowest_mixture_of_other_formulas": [{"formula": "TiB2", "space_group": "P6/mmm", "share_of_atoms": 0.545, "formation_energy_eV_per_atom": -1.115, "structure_is_from": "the Materials Project"}, {"formula": "Nb2VB2", "space_group": "P4/mbm", "share_of_atoms": 0.455, "formation_energy_eV_per_atom": -0.773, "structure_is_by_analogy": true}], "energy_above_that_mixture_meV_per_atom": 82}, "structure": {"cell": {"a": 3.066, "b": 22.421, "c": 3.229}, "sites": [["Ti", "4i", 0, 0.3889, 0], ["Nb", "4j", 0, 0.1921, 0.5], ["V", "2a", 0, 0, 0], ["B", "4i", 0, 0.2719, 0], ["B", "4j", 0, 0.0786, 0.5], ["B", "4j", 0, 0.4617, 0.5]], "relaxed_in": "r²SCAN", "before_relaxation": {"source": "a calculated one from the Open Quantum Materials Database", "space_group": "Cmmm", "cell": {"a": 3.071, "b": 22.464, "c": 3.235}, "sites": [["Ti", "4i", 0, 0.389, 0], ["Nb", "4j", 0, 0.1918, 0.5], ["V", "2a", 0, 0, 0], ["B", "4i", 0, 0.2719, 0], ["B", "4j", 0, 0.0785, 0.5], ["B", "4j", 0, 0.4616, 0.5]]}}, "notes_on_the_results": {"notes": ["No lower state came from starting with parallel or opposed spins."]}, "run_times": {"relaxation_and_ground_state": ["The learned potential PET-OMat, first guess at the structure, which DFT may not use (11 atoms): 10 s on 4 vCPUs (AMD EPYC).", "r²SCAN single point, 6 runs (11 atoms): from 14 s (432 k-points, light settings) to 26 s (432 k-points, spin-polarised, light settings) on 4 vCPUs (Intel Xeon), summing to 1.9 min.", "r²SCAN single point, 5 runs: from 6 s (11 atoms, 960 k-points) to 10 s (22 atoms, 216 k-points, spin-polarised, light settings) on 16 vCPUs (AMD EPYC), summing to 44 s.", "r²SCAN relaxation, 2 runs (11 atoms): 9 s (480 k-points, 6 steps) and 10 s (960 k-points, 5 steps) on 16 vCPUs (AMD EPYC).", "r²SCAN single point with band energies (11 atoms, 560 k-points, bands at 429 k-points): 11 s on 16 vCPUs (Intel Xeon).", "Together these used 28 vCPU-minutes."]}}